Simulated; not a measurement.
{"material": "amorphous Al₀.₇Pr₀.₃O₁.₅ on 4H-SiC", "family": "amorphous insulators on GaN and silicon carbide", "design": {"channel": "4H-SiC", "host": "Al", "guest": "Pr", "share": 0.3, "nitrogen": 0}, "what": "one periodic stack of amorphous Al₀.₇Pr₀.₃O₁.₅ and 4H-SiC(0001), with two interfaces", "formula": "Al28Pr12C120H24O72Si120", "method": "Quenched from the melt with the learned potential PET-MAD, and partly relaxed in r²SCAN (our DFT code) with the channel's inner planes held. The barriers use this stack's line-up, HSE06 edges for the channel, and dielectric-dependent PBE0 edges for the vibrating glass. The channel is two mirrored halves, whose backs are capped with hydrogen and face each other across a gap.", "check_against_measurements": {"summary": "Barriers for holes were compared with 18 photoemission values from three groups, mostly of simple oxides on GaN. A change of insulator within one group's values was 0.63 eV off, against 1.03 eV for predicting no change, but among the metal oxides alone it was hardly better than predicting no change. Barriers for electrons failed the same check (1.6 eV off, no better than no change), and oxynitrides, the interface's own dipole and the other properties are unchecked.", "properties": {"barrier for holes": {"bar": "missed, with an error in a change of 0.63 eV, where 0.5 was allowed and predicting no change gives 1.03", "least_change_taken_as_resolved": "0.65 eV"}}, "failed": {"barrier for electrons": "an error in a change of 1.63 eV, against a bar of 0.50 and 1.60 for predicting no change"}}, "known_limit": "Against 12 measured cases on GaN and SiC, ten of this method's conduction edges were within about 0.8 eV, as often high as low. MgO's was about 3 eV too low, and that of an oxide of Al and Ti 1.5 eV too high. So a change in the barrier for electrons between insulators was no better than predicting none. Where our DFT code holds a lanthanide's 4f shell in the core, it uses pslibrary's PAW files with an added f projector. That projector was set by agreement with VASP, so a repeat in VASP isn't wholly independent.", "caveats": ["The learned potential treated Pr as La. DFT has Pr with its 4f shell in the core, so the edges leave out any 4f levels.", "By our own rule, a cell is partly crystallised if its cations' strongest Bragg peak is over half a perfect crystal's. Glassy ones have 0.15 to 0.4 of it, and some lie between.", "The hybrid's gaps of these glasses can miss those of real films by about 2 eV either way. Silica's is 9.9 eV against a measured 8.9 (Afanas'ev and Stesmans, 2000), and MgO's barriers on GaN are 2.3 eV for holes and 0.1 for electrons, against a measured 1.2 and 2.8 (Supardan and colleagues, 2019)."], "against_photoemission": "This very pair wasn't compared. In the check's Al₂O₃ on 4H-SiC, the insulator's conduction edge over the channel's valence edge is 0.82 eV below one group's measured value, and the barrier for holes is 0.71 eV above one group's measured value. This design may miss by another amount.", "quench_ps": 14.1, "partly_crystallised": false, "strongest_bragg_peak_of_the_cations": 0.217, "barriers_ev": {"electrons": 0.885, "holes": 2.375}, "r2scan_gap_at_one_k_point_ev": 2.85, "largest_force_left_ev_angstrom": 0.074, "structure_from_learned_potential": {"lattice_angstrom": [[9.228, 5.328, 0.0], [-9.228, 5.328, 0.0], [0.0, 0.0, 44.929]], "sites_fractional": [["Si", 0.004, 0.5053, 0.6085], ["Si", 0.1666, 0.8389, 0.6114], ["Si", 0.0015, 0.9993, 0.6099], ["Si", 0.1678, 0.3414, 0.6109], ["Si", 0.3368, 0.6716, 0.6095], ["Si", 0.3373, 0.17, 0.6098], ["Si", 0.499, 0.5026, 0.6119], ["Si", 0.6677, 0.8353, 0.6098], ["Si", 0.5017, 0.0052, 0.6115], ["Si", 0.6658, 0.333, 0.6073], ["Si", 0.8332, 0.6716, 0.6098], ["Si", 0.8359, 0.1717, 0.6085], ["C", 0.1696, 0.673, 0.5963], ["C", 0.3344, 0.0022, 0.5964], ["C", 0.1678, 0.1708, 0.5981], ["C", 0.3342, 0.5032, 0.596], ["C", 0.5025, 0.8385, 0.597], ["C", 0.5003, 0.3375, 0.5956], ["C", 0.6649, 0.6681, 0.5964], ["C", 0.8359, 0.0018, 0.5959], ["C", 0.6674, 0.1671, 0.5951], ["C", 0.8349, 0.5032, 0.5963], ["C", 0.0011, 0.8359, 0.5956], ["C", 0.0024, 0.3381, 0.5954], ["Si", 0.1673, 0.6682, 0.554], ["Si", 0.3335, 0.0001, 0.5543], ["Si", 0.1668, 0.1675, 0.5545], ["Si", 0.3335, 0.5003, 0.5541], ["Si", 0.5004, 0.8344, 0.5543], ["Si", 0.4996, 0.3342, 0.5538], ["Si", 0.6659, 0.6666, 0.5542], ["Si", 0.8337, 0.9997, 0.5538], ["Si", 0.6662, 0.166, 0.5535], ["Si", 0.8337, 0.5007, 0.5538], ["Si", 0.0003, 0.8339, 0.5538], ["Si", 0.0007, 0.3343, 0.5536], ["C", 0.1667, 0.5, 0.54], ["C", 0.3333, 0.8333, 0.54], ["C", 0.1667, 1.0, 0.54], ["C", 0.3333, 0.3333, 0.54], ["C", 0.5, 0.6667, 0.54], ["C", 0.5, 0.1667, 0.54], ["C", 0.6667, 0.5, 0.54], ["C", 0.8333, 0.8333, 0.54], ["C", 0.6667, 1.0, 0.54], ["C", 0.8333, 0.3333, 0.54], ["C", 0.0, 0.6667, 0.54], ["C", 0.0, 0.1667, 0.54], ["Si", 0.1667, 0.5, 0.4979], ["Si", 0.3333, 0.8333, 0.4979], ["Si", 0.1667, 1.0, 0.4979], ["Si", 0.3333, 0.3333, 0.4979], ["Si", 0.5, 0.6667, 0.4979], ["Si", 0.5, 0.1667, 0.4979], ["Si", 0.6667, 0.5, 0.4979], ["Si", 0.8333, 0.8333, 0.4979], ["Si", 0.6667, 1.0, 0.4979], ["Si", 0.8333, 0.3333, 0.4979], ["Si", 0.0, 0.6667, 0.4979], ["Si", 0.0, 0.1667, 0.4979], ["C", 0.1667, 0.6667, 0.4838], ["C", 0.3333, 0.0, 0.4838], ["C", 0.1667, 0.1667, 0.4838], ["C", 0.3333, 0.5, 0.4838], ["C", 0.5, 0.8333, 0.4838], ["C", 0.5, 0.3333, 0.4838], ["C", 0.6667, 0.6667, 0.4838], ["C", 0.8333, 0.0, 0.4838], ["C", 0.6667, 0.1667, 0.4838], ["C", 0.8333, 0.5, 0.4838], ["C", 0.0, 0.8333, 0.4838], ["C", 0.0, 0.3333, 0.4838], ["Si", 0.1667, 0.6667, 0.4418], ["Si", 0.3333, 0.0, 0.4418], ["Si", 0.1667, 0.1667, 0.4418], ["Si", 0.3333, 0.5, 0.4418], ["Si", 0.5, 0.8333, 0.4418], ["Si", 0.5, 0.3333, 0.4418], ["Si", 0.6667, 0.6667, 0.4418], ["Si", 0.8333, 0.0, 0.4418], ["Si", 0.6667, 0.1667, 0.4418], ["Si", 0.8333, 0.5, 0.4418], ["Si", 0.0, 0.8333, 0.4418], ["Si", 0.0, 0.3333, 0.4418], ["C", 1.0, 0.5, 0.4279], ["C", 0.1667, 0.8333, 0.4279], ["C", 0.0, 0.0, 0.4279], ["C", 0.1667, 0.3333, 0.4279], ["C", 0.3333, 0.6667, 0.4279], ["C", 0.3333, 0.1667, 0.4279], ["C", 0.5, 0.5, 0.4279], ["C", 0.6667, 0.8333, 0.4279], ["C", 0.5, 1.0, 0.4279], ["C", 0.6667, 0.3333, 0.4279], ["C", 0.8333, 0.6667, 0.4279], ["C", 0.8333, 0.1667, 0.4279], ["Si", 1.0, 0.5, 0.3858], ["Si", 0.1667, 0.8333, 0.3858], ["Si", 0.0, 0.0, 0.3858], ["Si", 0.1667, 0.3333, 0.3858], ["Si", 0.3333, 0.6667, 0.3858], ["Si", 0.3333, 0.1667, 0.3858], ["Si", 0.5, 0.5, 0.3858], ["Si", 0.6667, 0.8333, 0.3858], ["Si", 0.5, 1.0, 0.3858], ["Si", 0.6667, 0.3333, 0.3858], ["Si", 0.8333, 0.6667, 0.3858], ["Si", 0.8333, 0.1667, 0.3858], ["C", 0.1667, 0.6667, 0.3717], ["C", 0.3333, 0.0, 0.3717], ["C", 0.1667, 0.1667, 0.3717], ["C", 0.3333, 0.5, 0.3717], ["C", 0.5, 0.8333, 0.3717], ["C", 0.5, 0.3333, 0.3717], ["C", 0.6667, 0.6667, 0.3717], ["C", 0.8333, 0.0, 0.3717], ["C", 0.6667, 0.1667, 0.3717], ["C", 0.8333, 0.5, 0.3717], ["C", 0.0, 0.8333, 0.3717], ["C", 0.0, 0.3333, 0.3717], ["H", 0.1667, 0.6667, 0.3479], ["H", 0.3333, 0.0, 0.3479], ["H", 0.1667, 0.1667, 0.3479], ["H", 0.3333, 0.5, 0.3479], ["H", 0.5, 0.8333, 0.3479], ["H", 0.5, 0.3333, 0.3479], ["H", 0.6667, 0.6667, 0.3479], ["H", 0.8333, 0.0, 0.3479], ["H", 0.6667, 0.1667, 0.3479], ["H", 0.8333, 0.5, 0.3479], ["H", 0.0, 0.8333, 0.3479], ["H", 0.0, 0.3333, 0.3479], ["Si", 0.9911, 0.4932, 0.9968], ["Si", 0.1658, 0.8349, 0.0017], ["Si", 0.9986, 0.998, 0.0006], ["Si", 0.1673, 0.3365, 0.9987], ["Si", 0.3333, 0.673, 0.0003], ["Si", 0.3312, 0.1675, 0.9997], ["Si", 0.5035, 0.5028, 0.9989], ["Si", 0.6648, 0.8348, 0.0012], ["Si", 0.5024, 0.0039, 0.0011], ["Si", 0.664, 0.3358, 0.0007], ["Si", 0.8348, 0.6706, 0.0018], ["Si", 0.8312, 0.1668, 0.0007], ["C", 0.1606, 0.6632, 0.0126], ["C", 0.3338, 0.0018, 0.0145], ["C", 0.1644, 0.1673, 0.0134], ["C", 0.336, 0.5043, 0.0124], ["C", 0.5001, 0.8361, 0.0149], ["C", 0.4971, 0.3344, 0.0136], ["C", 0.6662, 0.6682, 0.0145], ["C", 0.8334, 0.0003, 0.0141], ["C", 0.6665, 0.1702, 0.0145], ["C", 0.8325, 0.5013, 0.0138], ["C", 0.0008, 0.835, 0.0151], ["C", 0.9993, 0.3342, 0.0132], ["Si", 0.1648, 0.6651, 0.0556], ["Si", 0.3336, 0.0006, 0.0563], ["Si", 0.166, 0.1668, 0.0558], ["Si", 0.3341, 0.5008, 0.0554], ["Si", 0.5, 0.8336, 0.0565], ["Si", 0.4992, 0.3335, 0.0559], ["Si", 0.666, 0.6665, 0.0563], ["Si", 0.8337, 0.0002, 0.0563], ["Si", 0.6666, 0.1675, 0.0564], ["Si", 0.8338, 0.5001, 0.056], ["Si", 0.0003, 0.8338, 0.0568], ["Si", 0.0001, 0.3339, 0.0555], ["C", 0.1667, 0.5, 0.0699], ["C", 0.3333, 0.8333, 0.0699], ["C", 0.1667, 1.0, 0.0699], ["C", 0.3333, 0.3333, 0.0699], ["C", 0.5, 0.6667, 0.0699], ["C", 0.5, 0.1667, 0.0699], ["C", 0.6667, 0.5, 0.0699], ["C", 0.8333, 0.8333, 0.0699], ["C", 0.6667, 1.0, 0.0699], ["C", 0.8333, 0.3333, 0.0699], ["C", 0.0, 0.6667, 0.0699], ["C", 0.0, 0.1667, 0.0699], ["Si", 0.1667, 0.5, 0.1121], ["Si", 0.3333, 0.8333, 0.1121], ["Si", 0.1667, 1.0, 0.1121], ["Si", 0.3333, 0.3333, 0.1121], ["Si", 0.5, 0.6667, 0.1121], ["Si", 0.5, 0.1667, 0.1121], ["Si", 0.6667, 0.5, 0.1121], ["Si", 0.8333, 0.8333, 0.1121], ["Si", 0.6667, 1.0, 0.1121], ["Si", 0.8333, 0.3333, 0.1121], ["Si", 0.0, 0.6667, 0.1121], ["Si", 0.0, 0.1667, 0.1121], ["C", 0.1667, 0.6667, 0.1261], ["C", 0.3333, 0.0, 0.1261], ["C", 0.1667, 0.1667, 0.1261], ["C", 0.3333, 0.5, 0.1261], ["C", 0.5, 0.8333, 0.1261], ["C", 0.5, 0.3333, 0.1261], ["C", 0.6667, 0.6667, 0.1261], ["C", 0.8333, 0.0, 0.1261], ["C", 0.6667, 0.1667, 0.1261], ["C", 0.8333, 0.5, 0.1261], ["C", 0.0, 0.8333, 0.1261], ["C", 0.0, 0.3333, 0.1261], ["Si", 0.1667, 0.6667, 0.1681], ["Si", 0.3333, 0.0, 0.1681], ["Si", 0.1667, 0.1667, 0.1681], ["Si", 0.3333, 0.5, 0.1681], ["Si", 0.5, 0.8333, 0.1681], ["Si", 0.5, 0.3333, 0.1681], ["Si", 0.6667, 0.6667, 0.1681], ["Si", 0.8333, 0.0, 0.1681], ["Si", 0.6667, 0.1667, 0.1681], ["Si", 0.8333, 0.5, 0.1681], ["Si", 0.0, 0.8333, 0.1681], ["Si", 0.0, 0.3333, 0.1681], ["C", 1.0, 0.5, 0.182], ["C", 0.1667, 0.8333, 0.182], ["C", 0.0, 0.0, 0.182], ["C", 0.1667, 0.3333, 0.182], ["C", 0.3333, 0.6667, 0.182], ["C", 0.3333, 0.1667, 0.182], ["C", 0.5, 0.5, 0.182], ["C", 0.6667, 0.8333, 0.182], ["C", 0.5, 1.0, 0.182], ["C", 0.6667, 0.3333, 0.182], ["C", 0.8333, 0.6667, 0.182], ["C", 0.8333, 0.1667, 0.182], ["Si", 1.0, 0.5, 0.2242], ["Si", 0.1667, 0.8333, 0.2242], ["Si", 0.0, 0.0, 0.2242], ["Si", 0.1667, 0.3333, 0.2242], ["Si", 0.3333, 0.6667, 0.2242], ["Si", 0.3333, 0.1667, 0.2242], ["Si", 0.5, 0.5, 0.2242], ["Si", 0.6667, 0.8333, 0.2242], ["Si", 0.5, 1.0, 0.2242], ["Si", 0.6667, 0.3333, 0.2242], ["Si", 0.8333, 0.6667, 0.2242], ["Si", 0.8333, 0.1667, 0.2242], ["C", 0.1667, 0.6667, 0.2382], ["C", 0.3333, 0.0, 0.2382], ["C", 0.1667, 0.1667, 0.2382], ["C", 0.3333, 0.5, 0.2382], ["C", 0.5, 0.8333, 0.2382], ["C", 0.5, 0.3333, 0.2382], ["C", 0.6667, 0.6667, 0.2382], ["C", 0.8333, 0.0, 0.2382], ["C", 0.6667, 0.1667, 0.2382], ["C", 0.8333, 0.5, 0.2382], ["C", 0.0, 0.8333, 0.2382], ["C", 0.0, 0.3333, 0.2382], ["H", 0.1667, 0.6667, 0.262], ["H", 0.3333, 0.0, 0.262], ["H", 0.1667, 0.1667, 0.262], ["H", 0.3333, 0.5, 0.262], ["H", 0.5, 0.8333, 0.262], ["H", 0.5, 0.3333, 0.262], ["H", 0.6667, 0.6667, 0.262], ["H", 0.8333, 0.0, 0.262], ["H", 0.6667, 0.1667, 0.262], ["H", 0.8333, 0.5, 0.262], ["H", 0.0, 0.8333, 0.262], ["H", 0.0, 0.3333, 0.262], ["O", 0.1687, 0.8002, 0.801], ["Al", 0.687, 0.0416, 0.9359], ["O", 0.2466, 0.4147, 0.8344], ["O", 0.4832, 0.4866, 0.7121], ["O", 0.5274, 0.9077, 0.9153], ["Pr", 0.3479, 0.0406, 0.8289], ["O", 0.5976, 0.1273, 0.8146], ["O", 0.1771, 0.8524, 0.9646], ["O", 0.6802, 0.8499, 0.6469], ["Al", 0.5472, 0.3735, 0.7324], ["O", 0.0132, 0.6093, 0.8603], ["O", 0.5252, 0.2646, 0.6971], ["Pr", 0.8241, 0.4979, 0.6744], ["O", 0.3336, 0.6666, 0.6462], ["Al", 0.2278, 0.0607, 0.7356], ["O", 0.7442, 0.4697, 0.9148], ["O", 0.1695, 0.0434, 0.6985], ["Al", 0.069, 0.2627, 0.832], ["Al", 0.0926, 0.0521, 0.8769], ["O", 0.3533, 0.2424, 0.743], ["O", 0.2147, 0.5674, 0.6999], ["O", 0.9053, 0.7037, 0.7673], ["Al", 0.7386, 0.9335, 0.7286], ["O", 0.8592, 0.0911, 0.7491], ["Al", 0.1418, 0.4817, 0.7347], ["O", 0.2569, 0.743, 0.9123], ["O", 0.1689, 0.3643, 0.6479], ["Al", 0.7416, 0.5905, 0.7903], ["O", 0.591, 0.502, 0.7673], ["Pr", 0.3999, 0.8204, 0.7656], ["O", 0.1368, 0.0914, 0.9151], ["O", 0.2702, 0.1364, 0.8631], ["Al", 0.9251, 0.2028, 0.7164], ["O", 0.3178, 0.1584, 0.9634], ["Al", 0.3949, 0.9189, 0.8928], ["O", 0.6561, 0.8965, 0.8512], ["O", 0.7726, 0.4558, 0.8065], ["Al", 0.8447, 0.6958, 0.7291], ["O", 0.8301, 0.9565, 0.7991], ["O", 0.4505, 0.6314, 0.8709], ["O", 0.155, 0.848, 0.6474], ["Al", 0.2973, 0.4585, 0.8713], ["O", 0.7574, 0.5033, 0.7244], ["Al", 0.0651, 0.8941, 0.6741], ["O", 0.5536, 0.8686, 0.7276], ["Pr", 0.0349, 0.2506, 0.9225], ["O", 0.3283, 0.7986, 0.8589], ["Pr", 0.2989, 0.2981, 0.686], ["Pr", 0.5153, 0.6814, 0.6875], ["Al", 0.7983, 0.3663, 0.9384], ["O", 0.8164, 0.1599, 0.9648], ["O", 0.5277, 0.512, 0.9618], ["O", 0.5049, 0.9999, 0.9645], ["Pr", 0.454, 0.6436, 0.9252], ["O", 0.8358, 0.6838, 0.9653], ["O", 0.1576, 0.4777, 0.8883], ["Al", 0.6959, 0.5555, 0.9427], ["O", 0.6688, 0.8401, 0.9644], ["O", 0.2458, 0.9106, 0.7469], ["Al", 0.3344, 0.8553, 0.9459], ["O", 0.449, 0.2657, 0.8064], ["O", 0.8478, 0.3083, 0.708], ["O", 0.9678, 0.7509, 0.6998], ["O", 0.5042, 0.0237, 0.6478], ["O", 0.9609, 0.4666, 0.9602], ["Al", 0.1765, 0.0059, 0.9444], ["Al", 0.9676, 0.0697, 0.7767], ["O", 0.2698, 0.5724, 0.7631], ["Pr", 0.0254, 0.5337, 0.8091], ["O", 0.3395, 0.7034, 0.9643], ["O", 0.02, 0.1616, 0.8653], ["O", 0.1737, 0.3452, 0.9629], ["O", 0.0976, 0.2178, 0.796], ["O", 0.715, 0.7026, 0.9186], ["Al", 0.8189, 0.8639, 0.9414], ["O", 0.6413, 0.2787, 0.7569], ["Al", 0.8357, 0.0112, 0.6586], ["O", 0.3529, 0.1746, 0.6464], ["Al", 0.1646, 0.6427, 0.8808], ["O", 0.8354, 0.6766, 0.6456], ["O", 0.3511, 0.3955, 0.9019], ["Al", 0.0914, 0.8427, 0.7714], ["O", 0.7216, 0.6791, 0.8212], ["Pr", 0.3522, 0.402, 0.785], ["O", 0.0184, 0.5101, 0.6457], ["O", 0.9959, 0.9736, 0.9631], ["Al", 0.6906, 0.8261, 0.8177], ["Al", 0.6167, 0.2818, 0.7958], ["O", 0.6639, 0.3505, 0.9641], ["O", 0.935, 0.3111, 0.8299], ["Al", 0.175, 0.5268, 0.6625], ["Pr", 0.8207, 0.6533, 0.8701], ["O", 0.8252, 0.006, 0.9203], ["O", 0.1091, 0.3071, 0.7231], ["O", 0.6571, 0.3187, 0.6436], ["O", 0.9865, 0.4668, 0.755], ["Pr", 0.7366, 0.1398, 0.8579], ["O", 0.4974, 0.7517, 0.8084], ["O", 0.3183, 0.9902, 0.9208], ["O", 0.0757, 0.9978, 0.762], ["O", 0.7615, 0.2188, 0.9148], ["Al", 0.5078, 0.1771, 0.6635], ["Al", 0.4695, 0.7662, 0.8472], ["O", 0.7404, 0.7747, 0.725], ["O", 0.9889, 0.869, 0.8714], ["O", 0.8386, 0.0365, 0.6963], ["O", 0.4938, 0.085, 0.8732], ["Pr", 0.4273, 0.2339, 0.9057], ["Al", 0.8109, 0.3795, 0.7397], ["O", 0.8452, 0.1662, 0.6445], ["O", 0.49, 0.5035, 0.6481], ["O", 0.9886, 0.9889, 0.6482]]}, "structure_after_r2scan": {"lattice_angstrom": [[9.228, 5.328, 0.0], [-9.228, 5.328, 0.0], [0.0, 0.0, 44.929]], "sites_fractional": [["Si", 0.004, 0.5024, 0.6089], ["Si", 0.1663, 0.836, 0.6112], ["Si", 0.0009, 0.9963, 0.61], ["Si", 0.1679, 0.3379, 0.6109], ["Si", 0.3364, 0.6688, 0.6098], ["Si", 0.3371, 0.1674, 0.6097], ["Si", 0.4985, 0.4998, 0.612], ["Si", 0.6662, 0.8317, 0.6098], ["Si", 0.5012, 0.0027, 0.6112], ["Si", 0.6656, 0.3309, 0.6075], ["Si", 0.8332, 0.6688, 0.6102], ["Si", 0.8354, 0.1686, 0.6089], ["C", 0.1693, 0.6703, 0.5964], ["C", 0.3338, 0.9999, 0.5962], ["C", 0.1673, 0.168, 0.5982], ["C", 0.3339, 0.5008, 0.5961], ["C", 0.5016, 0.8358, 0.5969], ["C", 0.5002, 0.3353, 0.5956], ["C", 0.665, 0.6656, 0.5965], ["C", 0.835, 0.9991, 0.5961], ["C", 0.6679, 0.1656, 0.5951], ["C", 0.835, 0.5008, 0.5965], ["C", 0.0005, 0.8334, 0.5956], ["C", 0.002, 0.3352, 0.5957], ["Si", 0.1673, 0.6677, 0.5542], ["Si", 0.3334, 0.9997, 0.5543], ["Si", 0.1667, 0.167, 0.5546], ["Si", 0.3335, 0.4999, 0.5542], ["Si", 0.5001, 0.8338, 0.5543], ["Si", 0.4997, 0.334, 0.5539], ["Si", 0.6659, 0.6661, 0.5543], ["Si", 0.8336, 0.9992, 0.5539], ["Si", 0.6664, 0.1658, 0.5536], ["Si", 0.8338, 0.5002, 0.554], ["Si", 0.0, 0.8335, 0.5539], ["Si", 0.0006, 0.3339, 0.5538], ["C", 0.1667, 0.5, 0.54], ["C", 0.3333, 0.8333, 0.54], ["C", 0.1667, 1.0, 0.54], ["C", 0.3333, 0.3333, 0.54], ["C", 0.5, 0.6667, 0.54], ["C", 0.5, 0.1667, 0.54], ["C", 0.6667, 0.5, 0.54], ["C", 0.8333, 0.8333, 0.54], ["C", 0.6667, 1.0, 0.54], ["C", 0.8333, 0.3333, 0.54], ["C", 0.0, 0.6667, 0.54], ["C", 0.0, 0.1667, 0.54], ["Si", 0.1667, 0.5, 0.4979], ["Si", 0.3333, 0.8333, 0.4979], ["Si", 0.1667, 1.0, 0.4979], ["Si", 0.3333, 0.3333, 0.4979], ["Si", 0.5, 0.6667, 0.4979], ["Si", 0.5, 0.1667, 0.4979], ["Si", 0.6667, 0.5, 0.4979], ["Si", 0.8333, 0.8333, 0.4979], ["Si", 0.6667, 1.0, 0.4979], ["Si", 0.8333, 0.3333, 0.4979], ["Si", 0.0, 0.6667, 0.4979], ["Si", 0.0, 0.1667, 0.4979], ["C", 0.1667, 0.6667, 0.4838], ["C", 0.3333, 0.0, 0.4838], ["C", 0.1667, 0.1667, 0.4838], ["C", 0.3333, 0.5, 0.4838], ["C", 0.5, 0.8333, 0.4838], ["C", 0.5, 0.3333, 0.4838], ["C", 0.6667, 0.6667, 0.4838], ["C", 0.8333, 0.0, 0.4838], ["C", 0.6667, 0.1667, 0.4838], ["C", 0.8333, 0.5, 0.4838], ["C", 0.0, 0.8333, 0.4838], ["C", 0.0, 0.3333, 0.4838], ["Si", 0.1667, 0.6667, 0.4418], ["Si", 0.3333, 0.0, 0.4418], ["Si", 0.1667, 0.1667, 0.4418], ["Si", 0.3333, 0.5, 0.4418], ["Si", 0.5, 0.8333, 0.4418], ["Si", 0.5, 0.3333, 0.4418], ["Si", 0.6667, 0.6667, 0.4418], ["Si", 0.8333, 0.0, 0.4418], ["Si", 0.6667, 0.1667, 0.4418], ["Si", 0.8333, 0.5, 0.4418], ["Si", 0.0, 0.8333, 0.4418], ["Si", 0.0, 0.3333, 0.4418], ["C", 1.0, 0.5, 0.4279], ["C", 0.1667, 0.8333, 0.4279], ["C", 0.0, 0.0, 0.4279], ["C", 0.1667, 0.3333, 0.4279], ["C", 0.3333, 0.6667, 0.4279], ["C", 0.3333, 0.1667, 0.4279], ["C", 0.5, 0.5, 0.4279], ["C", 0.6667, 0.8333, 0.4279], ["C", 0.5, 1.0, 0.4279], ["C", 0.6667, 0.3333, 0.4279], ["C", 0.8333, 0.6667, 0.4279], ["C", 0.8333, 0.1667, 0.4279], ["Si", 1.0, 0.5, 0.3858], ["Si", 0.1667, 0.8333, 0.3858], ["Si", 0.0, 0.0, 0.3858], ["Si", 0.1667, 0.3333, 0.3858], ["Si", 0.3333, 0.6667, 0.3858], ["Si", 0.3333, 0.1667, 0.3858], ["Si", 0.5, 0.5, 0.3858], ["Si", 0.6667, 0.8333, 0.3858], ["Si", 0.5, 1.0, 0.3858], ["Si", 0.6667, 0.3333, 0.3858], ["Si", 0.8333, 0.6667, 0.3858], ["Si", 0.8333, 0.1667, 0.3858], ["C", 0.1667, 0.6667, 0.3717], ["C", 0.3333, 0.0, 0.3717], ["C", 0.1667, 0.1667, 0.3717], ["C", 0.3333, 0.5, 0.3717], ["C", 0.5, 0.8333, 0.3717], ["C", 0.5, 0.3333, 0.3717], ["C", 0.6667, 0.6667, 0.3717], ["C", 0.8333, 0.0, 0.3717], ["C", 0.6667, 0.1667, 0.3717], ["C", 0.8333, 0.5, 0.3717], ["C", 0.0, 0.8333, 0.3717], ["C", 0.0, 0.3333, 0.3717], ["H", 0.1667, 0.6667, 0.3479], ["H", 0.3333, 0.0, 0.3479], ["H", 0.1667, 0.1667, 0.3479], ["H", 0.3333, 0.5, 0.3479], ["H", 0.5, 0.8333, 0.3479], ["H", 0.5, 0.3333, 0.3479], ["H", 0.6667, 0.6667, 0.3479], ["H", 0.8333, 0.0, 0.3479], ["H", 0.6667, 0.1667, 0.3479], ["H", 0.8333, 0.5, 0.3479], ["H", 0.0, 0.8333, 0.3479], ["H", 0.0, 0.3333, 0.3479], ["Si", 0.9904, 0.4905, 0.9966], ["Si", 0.1651, 0.8316, 0.0018], ["Si", 0.9989, 0.9956, 0.0004], ["Si", 0.1665, 0.3335, 0.9984], ["Si", 0.3327, 0.6689, 0.0003], ["Si", 0.3312, 0.1646, 0.9995], ["Si", 0.5021, 0.5001, 0.9991], ["Si", 0.6643, 0.8324, 0.0008], ["Si", 0.5005, 1.0, 0.0006], ["Si", 0.6635, 0.3336, 0.0006], ["Si", 0.8338, 0.6684, 0.0014], ["Si", 0.8307, 0.1643, 0.0003], ["C", 0.1604, 0.6606, 0.0125], ["C", 0.3331, 0.9991, 0.0144], ["C", 0.1646, 0.1651, 0.0132], ["C", 0.3348, 0.5012, 0.0125], ["C", 0.4996, 0.8334, 0.0147], ["C", 0.4968, 0.3319, 0.0135], ["C", 0.6657, 0.6664, 0.0143], ["C", 0.8331, 0.9983, 0.0138], ["C", 0.6655, 0.1676, 0.014], ["C", 0.8319, 0.4996, 0.0136], ["C", 0.0, 0.8322, 0.015], ["C", 0.9985, 0.3316, 0.013], ["Si", 0.1646, 0.6645, 0.0555], ["Si", 0.3336, 0.0001, 0.0562], ["Si", 0.1659, 0.1663, 0.0556], ["Si", 0.3339, 0.5003, 0.0553], ["Si", 0.5, 0.8332, 0.0563], ["Si", 0.4991, 0.333, 0.0558], ["Si", 0.6659, 0.6663, 0.0562], ["Si", 0.8337, 0.9999, 0.056], ["Si", 0.6663, 0.1669, 0.056], ["Si", 0.8336, 0.4999, 0.0558], ["Si", 0.0001, 0.8332, 0.0566], ["Si", 0.9998, 0.3334, 0.0553], ["C", 0.1667, 0.5, 0.0699], ["C", 0.3333, 0.8333, 0.0699], ["C", 0.1667, 1.0, 0.0699], ["C", 0.3333, 0.3333, 0.0699], ["C", 0.5, 0.6667, 0.0699], ["C", 0.5, 0.1667, 0.0699], ["C", 0.6667, 0.5, 0.0699], ["C", 0.8333, 0.8333, 0.0699], ["C", 0.6667, 1.0, 0.0699], ["C", 0.8333, 0.3333, 0.0699], ["C", 0.0, 0.6667, 0.0699], ["C", 0.0, 0.1667, 0.0699], ["Si", 0.1667, 0.5, 0.1121], ["Si", 0.3333, 0.8333, 0.1121], ["Si", 0.1667, 1.0, 0.1121], ["Si", 0.3333, 0.3333, 0.1121], ["Si", 0.5, 0.6667, 0.1121], ["Si", 0.5, 0.1667, 0.1121], ["Si", 0.6667, 0.5, 0.1121], ["Si", 0.8333, 0.8333, 0.1121], ["Si", 0.6667, 1.0, 0.1121], ["Si", 0.8333, 0.3333, 0.1121], ["Si", 0.0, 0.6667, 0.1121], ["Si", 0.0, 0.1667, 0.1121], ["C", 0.1667, 0.6667, 0.1261], ["C", 0.3333, 0.0, 0.1261], ["C", 0.1667, 0.1667, 0.1261], ["C", 0.3333, 0.5, 0.1261], ["C", 0.5, 0.8333, 0.1261], ["C", 0.5, 0.3333, 0.1261], ["C", 0.6667, 0.6667, 0.1261], ["C", 0.8333, 0.0, 0.1261], ["C", 0.6667, 0.1667, 0.1261], ["C", 0.8333, 0.5, 0.1261], ["C", 0.0, 0.8333, 0.1261], ["C", 0.0, 0.3333, 0.1261], ["Si", 0.1667, 0.6667, 0.1681], ["Si", 0.3333, 0.0, 0.1681], ["Si", 0.1667, 0.1667, 0.1681], ["Si", 0.3333, 0.5, 0.1681], ["Si", 0.5, 0.8333, 0.1681], ["Si", 0.5, 0.3333, 0.1681], ["Si", 0.6667, 0.6667, 0.1681], ["Si", 0.8333, 0.0, 0.1681], ["Si", 0.6667, 0.1667, 0.1681], ["Si", 0.8333, 0.5, 0.1681], ["Si", 0.0, 0.8333, 0.1681], ["Si", 0.0, 0.3333, 0.1681], ["C", 1.0, 0.5, 0.182], ["C", 0.1667, 0.8333, 0.182], ["C", 0.0, 0.0, 0.182], ["C", 0.1667, 0.3333, 0.182], ["C", 0.3333, 0.6667, 0.182], ["C", 0.3333, 0.1667, 0.182], ["C", 0.5, 0.5, 0.182], ["C", 0.6667, 0.8333, 0.182], ["C", 0.5, 1.0, 0.182], ["C", 0.6667, 0.3333, 0.182], ["C", 0.8333, 0.6667, 0.182], ["C", 0.8333, 0.1667, 0.182], ["Si", 1.0, 0.5, 0.2242], ["Si", 0.1667, 0.8333, 0.2242], ["Si", 0.0, 0.0, 0.2242], ["Si", 0.1667, 0.3333, 0.2242], ["Si", 0.3333, 0.6667, 0.2242], ["Si", 0.3333, 0.1667, 0.2242], ["Si", 0.5, 0.5, 0.2242], ["Si", 0.6667, 0.8333, 0.2242], ["Si", 0.5, 1.0, 0.2242], ["Si", 0.6667, 0.3333, 0.2242], ["Si", 0.8333, 0.6667, 0.2242], ["Si", 0.8333, 0.1667, 0.2242], ["C", 0.1667, 0.6667, 0.2382], ["C", 0.3333, 0.0, 0.2382], ["C", 0.1667, 0.1667, 0.2382], ["C", 0.3333, 0.5, 0.2382], ["C", 0.5, 0.8333, 0.2382], ["C", 0.5, 0.3333, 0.2382], ["C", 0.6667, 0.6667, 0.2382], ["C", 0.8333, 0.0, 0.2382], ["C", 0.6667, 0.1667, 0.2382], ["C", 0.8333, 0.5, 0.2382], ["C", 0.0, 0.8333, 0.2382], ["C", 0.0, 0.3333, 0.2382], ["H", 0.1667, 0.6667, 0.262], ["H", 0.3333, 0.0, 0.262], ["H", 0.1667, 0.1667, 0.262], ["H", 0.3333, 0.5, 0.262], ["H", 0.5, 0.8333, 0.262], ["H", 0.5, 0.3333, 0.262], ["H", 0.6667, 0.6667, 0.262], ["H", 0.8333, 0.0, 0.262], ["H", 0.6667, 0.1667, 0.262], ["H", 0.8333, 0.5, 0.262], ["H", 0.0, 0.8333, 0.262], ["H", 0.0, 0.3333, 0.262], ["O", 0.1703, 0.7888, 0.8014], ["Al", 0.6907, 0.0286, 0.9357], ["O", 0.2497, 0.3956, 0.8343], ["O", 0.478, 0.4739, 0.7123], ["O", 0.5331, 0.8991, 0.9144], ["Pr", 0.3493, 0.0233, 0.8295], ["O", 0.5991, 0.1128, 0.8149], ["O", 0.1747, 0.845, 0.9647], ["O", 0.6764, 0.8428, 0.6469], ["Al", 0.5446, 0.3633, 0.7322], ["O", 0.0122, 0.5961, 0.8605], ["O", 0.5214, 0.254, 0.6972], ["Pr", 0.8255, 0.4908, 0.6744], ["O", 0.3333, 0.6616, 0.6465], ["Al", 0.2284, 0.044, 0.7348], ["O", 0.7352, 0.454, 0.9141], ["O", 0.1694, 0.0312, 0.6979], ["Al", 0.0698, 0.2475, 0.8329], ["Al", 0.0906, 0.0395, 0.8782], ["O", 0.3495, 0.227, 0.7429], ["O", 0.2191, 0.558, 0.7002], ["O", 0.9041, 0.6875, 0.7677], ["Al", 0.7379, 0.9189, 0.7297], ["O", 0.8615, 0.0832, 0.7488], ["Al", 0.1397, 0.465, 0.7342], ["O", 0.2608, 0.7307, 0.912], ["O", 0.1703, 0.3581, 0.6481], ["Al", 0.738, 0.5759, 0.7907], ["O", 0.5867, 0.4883, 0.7679], ["Pr", 0.3929, 0.794, 0.7651], ["O", 0.1459, 0.094, 0.9156], ["O", 0.2649, 0.1182, 0.863], ["Al", 0.9214, 0.1896, 0.7155], ["O", 0.3201, 0.1516, 0.9633], ["Al", 0.397, 0.9093, 0.893], ["O", 0.6619, 0.889, 0.8485], ["O", 0.7686, 0.4391, 0.8063], ["Al", 0.8449, 0.684, 0.7291], ["O", 0.8115, 0.9055, 0.7909], ["O", 0.4507, 0.6275, 0.8707], ["O", 0.1548, 0.8426, 0.647], ["Al", 0.3041, 0.4507, 0.8707], ["O", 0.7556, 0.4917, 0.7241], ["Al", 0.0609, 0.8819, 0.6738], ["O", 0.5527, 0.8529, 0.7281], ["Pr", 0.0326, 0.2402, 0.9225], ["O", 0.3308, 0.793, 0.8586], ["Pr", 0.2972, 0.2868, 0.686], ["Pr", 0.5156, 0.6727, 0.6869], ["Al", 0.7968, 0.3556, 0.9381], ["O", 0.8155, 0.1564, 0.9641], ["O", 0.5255, 0.5084, 0.9621], ["O", 0.5, 0.9909, 0.964], ["Pr", 0.4556, 0.6363, 0.9249], ["O", 0.8314, 0.6804, 0.9646], ["O", 0.1603, 0.4645, 0.8878], ["Al", 0.6902, 0.5411, 0.9431], ["O", 0.6695, 0.8376, 0.9638], ["O", 0.247, 0.8947, 0.7471], ["Al", 0.3294, 0.8433, 0.946], ["O", 0.4453, 0.2441, 0.8058], ["O", 0.8484, 0.2996, 0.7071], ["O", 0.9694, 0.7383, 0.7], ["O", 0.5046, 0.0205, 0.6474], ["O", 0.9578, 0.4621, 0.9601], ["Al", 0.1767, 0.0, 0.9447], ["Al", 0.9626, 0.0466, 0.7757], ["O", 0.2631, 0.5465, 0.7638], ["Pr", 0.0163, 0.5182, 0.8085], ["O", 0.3386, 0.6942, 0.9641], ["O", 0.0146, 0.1461, 0.8662], ["O", 0.172, 0.3397, 0.9627], ["O", 0.0878, 0.1846, 0.798], ["O", 0.7082, 0.6876, 0.9183], ["Al", 0.8179, 0.8487, 0.9414], ["O", 0.6402, 0.2662, 0.7564], ["Al", 0.8318, 0.0032, 0.6586], ["O", 0.3533, 0.1714, 0.6462], ["Al", 0.1653, 0.6299, 0.8806], ["O", 0.8371, 0.6719, 0.646], ["O", 0.3678, 0.3959, 0.9009], ["Al", 0.0922, 0.8281, 0.7713], ["O", 0.7186, 0.6595, 0.8231], ["Pr", 0.3435, 0.3746, 0.7845], ["O", 0.0191, 0.5053, 0.6463], ["O", 0.9973, 0.9689, 0.963], ["Al", 0.6854, 0.8045, 0.8161], ["Al", 0.6142, 0.2637, 0.7954], ["O", 0.6645, 0.3494, 0.9637], ["O", 0.9375, 0.298, 0.8298], ["Al", 0.1762, 0.52, 0.6628], ["Pr", 0.8168, 0.6381, 0.8715], ["O", 0.8292, 0.9948, 0.9205], ["O", 0.1068, 0.2925, 0.7213], ["O", 0.6565, 0.317, 0.6438], ["O", 0.9846, 0.4525, 0.7546], ["Pr", 0.7388, 0.1283, 0.8583], ["O", 0.4924, 0.7356, 0.808], ["O", 0.3128, 0.9755, 0.9204], ["O", 0.0748, 0.9807, 0.7606], ["O", 0.7683, 0.2107, 0.9138], ["Al", 0.5073, 0.172, 0.6633], ["Al", 0.4725, 0.7611, 0.8466], ["O", 0.7396, 0.7608, 0.7233], ["O", 0.9848, 0.856, 0.877], ["O", 0.8312, 0.0217, 0.6964], ["O", 0.4978, 0.0773, 0.8739], ["Pr", 0.4236, 0.2191, 0.9056], ["Al", 0.8088, 0.3667, 0.739], ["O", 0.8441, 0.16, 0.6448], ["O", 0.489, 0.4986, 0.6483], ["O", 0.986, 0.9825, 0.6483]]}, "definitions": "The barrier for holes is the channel's valence edge less the insulator's, and that for electrons is the insulator's conduction edge less the channel's. By our own rule, the glass's valence edge passes over one filled level for every 20 anions, which in oxides usually puts it 0.2 to 0.7 eV under the highest, and with nitrogen can put it further. Its conduction edge passes over up to as many empty levels that are spread over fewer than ten atoms.", "run_times": ["r²SCAN and HSE06 on the channel's crystal in our DFT code (8 atoms): 8 s on 16 vCPUs (Intel Xeon).", "melt, quench and vibrations of the glass with PET-MAD, 6 runs (110 atoms): 1,862 to 3,387 s each on 4 vCPUs (AMD EPYC).", "r²SCAN relaxation of the glass in our DFT code, 6 runs (110 atoms): 155 to 462 s each on 16 vCPUs (AMD EPYC, Intel Xeon).", "levels of the glass in our DFT code, once with HSE06 and twice with dielectric-dependent PBE0, 6 runs (110 atoms): 169 to 486 s each on 16 vCPUs (AMD EPYC, Intel Xeon).", "melt and quench of the insulator on the channel with PET-MAD, 10 runs (280 atoms): 655 to 1,604 s each on 16 vCPUs (AMD EPYC, Intel Xeon).", "r²SCAN relaxation of the stack in our DFT code, 10 runs (376 atoms): 203 to 529 s each on 16 vCPUs (Intel Xeon)."]}